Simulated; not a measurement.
{"property": "adsorption energy", "adsorbate": "SF6", "adsorbate_name": "sulfur hexafluoride", "adsorbate_formula": "F6S", "surface": "TiN(111), with a full layer of NH in the places of the next N", "series": ["Adsorption of fluorinating gases on TiN(111), with a full layer of NH in the places of the next N, changing the gas", "Adsorption of compounds of S on TiN(111), with a full layer of NH in the places of the next N, changing the ligands", "Adsorption of the compounds MF6 on TiN(111), with a full layer of NH in the places of the next N, changing the central atom M", "Adsorption of SF6 on NHx-ended nitrides, changing the nitride", "Adsorption of SF6 on TiN(111), changing how the surface is ended"], "definition": "The energy of the slab with one adsorbate, less those of the relaxed clean slab and the free adsorbate, so that a negative one means binding. It has no zero-point, thermal or spin–orbit term.", "method": "Plane-wave PAW DFT, with a dipole correction and Gaussian smearing of 0.2 eV, extrapolated to none. r²SCAN+rVV10 relaxed the slabs at a cutoff of 570 eV with a shifted 2×2 mesh, and their energies are single points with a shifted 3×3 mesh. rev-vdW-DF2 and vdW-DF2 each relaxed the lowest structure and its references again, with no search of its own (so a looser form may be lower in it) and with the slab scaled to its own lattice, at 510 eV (570 for vdW-DF2). The free adsorbate is in a box, at Γ with 0.01 eV of smearing. The DFT code's cutoffs are the middle of a smooth edge, and its single points have its search for lower electronic states. The slab's runs have no spin.", "slab": "The slab was cut from the bulk crystal, with 7 atomic layers, of which 4 are Ti. The lowest 3 are held at the bulk's places. A held layer of O covers its back. Its cell has 48 Ti, 48 N, 12 H and 12 O, and one adsorbate on one side, which is 1.08 per nm².", "search": "The learned potential PET-MAD with D3 and another learned potential proposed poses from 240 starts and 48 further moves. DFT took a few steps in 12 trials, and went on to relax 6. The search was for the whole molecule, and didn't look for its reactions, whose products may lie much lower. Starts were put in contact, so a barrier may lie between the gas and a structure here.", "known_errors": "This sort of face wasn't checked against measurements. On others r²SCAN+rVV10 mostly bound small adsorbates too strongly, with mean errors of 23% for atoms, radicals and CO on bare metals, 31% for other molecules there and 41% on bare conducting compounds. Against the RPA on its own structures, on Cu, Ru, Mo and TiN, r²SCAN+rVV10 bound molecules more strongly by 0.42 eV on average (44%, in 38 cases), and atoms and radicals by 0.45 eV (12%, in 17). rev-vdW-DF2 did so by 21% and 13%. In 70 random cases, two searches that were at least as thorough as this one differed by over 0.05 eV in five (by up to 1.2 eV, or about 50%), and in a sixth only one of them found a minimum with the molecule whole. So a lower structure is missed in a few per cent or more. In 25 cases, 1.3 to 2 times the area moved the energy by 0.02 eV on average (1%), and 0.19 at most. On ten metallic faces two more held layers moved CO's and O's energies by 0.06 eV on average (2%), and by 0.13 at most.", "notes": ["The full, ordered layer is an idealised ending."], "adsorption_energy_eV": {"r²SCAN+rVV10": -0.27, "rev-vdW-DF2": null, "vdW-DF2": null}, "why_null": {"rev-vdW-DF2": "It didn't keep this form in that functional. It is split into F5S (with no bond to the surface) and HF (with H from the slab, with no bond to the surface). Within the adsorbate 1 S–F bond opened. Within the slab 1 N–H bond opened.", "vdW-DF2": "It didn't keep this form in that functional. It is split into F4S (with no bond to the surface), HF (with H from the slab, with no bond to the surface) and F (with no bond to the surface). Within the adsorbate 2 S–F bonds opened. Within the slab 1 N–H bond opened."}, "lower_product_from_another_start": {"about": "So in r²SCAN+rVV10 the whole adsorbate is at best metastable. The barrier to this wasn't calculated and may be high, and other products may lie lower.", "binding": "It is split into F4S (with no bond to the surface) and 2 × F (bonded to the surface's Ti). Within the adsorbate 2 S–F bonds opened. Within the slab 3 Ti–N bonds opened.", "energy_from_the_same_zero_eV": {"r²SCAN+rVV10": -3.07, "rev-vdW-DF2": -3.09, "vdW-DF2": -5.01}}, "in_r²SCAN+rVV10": {"geometry": {"about": "A bond here is a distance within 0.4 Å of the sum of two covalent radii, or 0.3 Å with H.", "binding": "No atom of it is within bonding distance of the surface, and it has no ordinary hydrogen bond.", "pair_that_comes_nearest_to_a_bond_ang": {"adsorbate F to surface H": 2.46}, "height_of_its_lowest_F_over_the_outermost_N_ang": 2.92, "its_most_changed_bonds_free_and_adsorbed_ang": {"S–F": [[1.574, 1.618], [1.574, 1.618], [1.574, 1.618], [1.574, 1.597]]}, "largest_move_in_the_slab_but_for_H_ang": {"N": 0.01}, "shortest_distance_to_its_periodic_images_ang": 7.93}, "parts_of_the_energy_eV": {"straining_the_slab": 0.01, "straining_the_adsorbate": 0.13, "joining_the_two_in_those_shapes": -0.41}, "rVV10's_term_within_the_whole_eV": -0.2, "bader_charges_e": {"net_on_the_adsorbate's_atoms": -0.23}, "dipole_of_the_free_adsorbate_debye": 0.0, "work_function_clean_and_covered_eV": [2.49, 3.41], "structure": {"about": "In Å, from the slab's nearest atom, with z along the outward normal.", "cell_ang": [[10.347, 0.0, 0.0], [-5.174, 8.961, 0.0], [0.0, 0.0, 31.0]], "adsorbate": ["S 0.84 1.48 2.86", "F 1.51 0.34 1.92", "F -0.47 1.48 1.91", "F 1.50 2.62 1.92", "F 0.18 0.34 3.77", "F 2.15 1.48 3.78", "F 0.18 2.61 3.77"], "nearest_atoms_of_the_slab": ["H 0.00 0.00 0.00", "H 0.00 2.96 0.00", "H 2.57 1.48 0.00", "H -2.57 1.48 0.01", "H 2.57 -1.48 0.01", "H 2.57 4.45 0.01", "N 0.00 0.00 -1.01", "N 0.00 2.99 -1.01", "N 2.58 1.49 -1.01", "N -2.59 1.49 -1.01", "N 2.58 -1.49 -1.01", "N 2.58 4.48 -1.01"]}}, "orbital_levels_from_the_vacuum_eV": {"about": "An empty level within 1.2 eV of the vacuum is left out.", "r²SCAN+rVV10": {"free_adsorbate": {"highest_filled": -10.69, "lowest_empty": -2.46}}}, "runs_below": "They are those on the slab with its adsorbate, and any that ran out of memory. The references' had like inputs, and are left out with their warnings. The first steps were stopped after six on purpose, which the DFT code can call a failure.", "run_times": ["relaxations with a learned potential, and not DFT (127 atoms): 35 s on one shared H100.", "search for poses with the learned potential PET-MAD-S 1.6.0 and D3 (127 atoms): 2,026 s on 16 vCPUs (AMD EPYC).", "r²SCAN+rVV10 first steps from several poses in the DFT code, 4 runs (127 atoms): 569 to 2,398 s each on 8 vCPUs (AMD EPYC, Intel Xeon).", "r²SCAN+rVV10 relaxation, 6 runs (127 atoms): 218 to 1,156 s each on 8 vCPUs (AMD EPYC, Intel Xeon).", "run in the DFT code that needed more memory, 2 runs: 398 to 774 s each on 8 vCPUs (AMD EPYC).", "r²SCAN+rVV10 single point (127 atoms): 440 s on 16 vCPUs (Intel Xeon).", "r²SCAN+rVV10 single point, 2 runs (127 atoms): 535 to 559 s each on 8 vCPUs (AMD EPYC).", "rev-vdW-DF2 relaxation, 2 runs (127 atoms): 413 to 4,069 s each on 8 vCPUs (Intel Xeon).", "rev-vdW-DF2 single point, 2 runs (127 atoms): 110 to 184 s each on 8 vCPUs (AMD EPYC).", "vdW-DF2 relaxation, 2 runs (127 atoms): 1,500 to 1,798 s each on 8 vCPUs (Intel Xeon).", "vdW-DF2 single point, 2 runs (127 atoms): 69 to 94 s each on 16 vCPUs (AMD EPYC)."]}